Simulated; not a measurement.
{"property": "migration barrier of a dopant or an impurity", "host": "Au", "host_structure": "fcc", "guest": "Sn", "defect": "Sn on a site of Au, paired with a vacancy of Au", "definition": "The highest point of the lowest path that was found on which the guest can travel without end in at least one direction, counted from the defect's lowest form (a form is a relaxed local minimum). As for diffusion in equilibrium, the path needn't pass through that form, though a guest that starts there has to get out of it first. Only paths on which the vacancy stays within 4.2 Å of the guest's site count, so the path has any way that the vacancy needs round the guest as well as their exchange. It leaves out the energy to form the vacancy.", "method": "Plane-wave PAW DFT in our DFT code, on the host's r²SCAN lattice, with the supercell fixed and all atoms free. Forms were relaxed from many starts and joined by climbing-image elastic bands, in r²SCAN at 420 eV, in 108 sites with 2×2×2 k-points. In all it took 7 relaxations and 9 bands in r²SCAN. r²SCAN's barrier is from single points on the deciding structures, at 520 eV with 4×4×4 k-points. It has no spin polarisation. There is no zero-point, thermal, spin–orbit or added dispersion term.", "known_errors": "r²SCAN missed 10 measured activation energies of solutes in Cu and Al by 0.23 eV on average (at worst 0.56 too low). No other host was checked. The search can miss a lower form or path. A second one, with other random starts and twice the effort, moved 3 of 97 barriers by over 0.1 eV. VASP, on the same structures, came within 0.02 eV of 18 r²SCAN barriers of closed-shell defects in hosts with a gap, on average, and 0.11 at worst.", "migration_barrier_eV": {"r2SCAN": 0.52}, "r2SCAN_barrier_is_for_travel": "in all three dimensions", "highest_hop_in_which_the_guest_moves": {"top_over_the_lowest_form_eV": {"r2SCAN": 0.35}, "top_over_its_own_lower_end_in_r2SCAN_as_relaxed_eV": 0.37}, "diffusion_by_thermal_vacancies": {"about": "The activation energy is the formation energy, less the binding (positive if they attract), plus the migration barrier, all in r²SCAN.", "r2SCAN_vacancy_formation_eV": 0.46, "r2SCAN_binding_of_the_lowest_pair_eV": 0.23, "r2SCAN_activation_energy_eV": 0.75}, "directions": {"about": "These are r²SCAN's as relaxed, and those by extent count from form A. Directions and planes are in the conventional cell, and stand for their equivalents, which together may span more dimensions than one path does. All but the lowest had a lighter search, and so are upper bounds.", "r2SCAN_barriers_by_extent_of_travel_eV": {"in all three dimensions": 0.47}}, "path": {"about": "Structures and energies here are r²SCAN's as relaxed, before the final single points, and energies count from form A. A letter stands for all of a form's copies by symmetry, and a hop may be taken either way. Up to five of the lowest forms are listed, with those on the path. Other atoms than those named may lie well off their sites.", "forms": {"A": {"r2SCAN_energy_eV": 0.0, "is": "Sn on a site of Au, with a site of Au empty 2.9 Å from its own. Nearest to the guest are 11 Au at 2.84 to 3.01 Å."}, "B": {"r2SCAN_energy_eV": 0.1, "is": "Sn on a site of Au, with a site of Au empty 4.1 Å from its own. Nearest to the guest are 12 Au at 2.92 to 2.95 Å."}}, "hops": [{"hop": 1, "between": ["A", "A"], "largest_moves": "Au by 2.8 Å", "r2SCAN_energies_along_it_eV": [0.0, 0.1, 0.32, 0.47, 0.42, 0.32, 0.1, 0.0], "is_the_highest": true}, {"hop": 2, "between": ["A", "A"], "largest_moves": "Sn by 2.6 Å", "r2SCAN_energies_along_it_eV": [0.0, 0.08, 0.24, 0.37, 0.36, 0.24, 0.08, 0.0]}], "a_sequence_of_hops_that_repeats": [1, 2], "at_the_highest_saddle": "Nearest to the guest are 11 Au at 2.66 to 3.05 Å."}, "r2SCAN_as_relaxed_by_sites_in_the_supercell_eV": {"108": 0.47}, "structures": {"about": "The cells are the host's r²SCAN ones. The atoms are those within 4.5 Å of the guest, in Å from it, as r²SCAN relaxed them. The saddle needn't lie beside the lowest form.", "space_group": "Fm-3m (225)", "conventional_cell_ang": [[4.125, 0.0, 0.0], [0.0, 4.125, 0.0], [0.0, 0.0, 4.125]], "supercell_ang": [[0.0, 0.0, 12.374], [12.374, 0.0, 0.0], [0.0, 12.374, 0.0]], "lowest_form": ["Sn 0.00 0.00 0.00", "Au 1.97 -0.07 -2.04", "Au -0.07 1.97 -2.04", "Au -0.07 1.97 2.04", "Au 1.97 -0.07 2.04", "Au -2.18 1.98 0.00", "Au 1.98 -2.19 0.00", "Au -2.17 -0.09 -2.07", "Au -0.09 -2.17 2.07", "Au -2.17 -0.09 2.08", "Au -0.09 -2.18 -2.07", "Au -2.13 -2.13 0.00", "Au -0.07 3.99 0.00", "Au 3.99 -0.07 0.00", "Au -0.10 -0.10 -4.13", "Au -0.10 -0.10 4.13", "Au -4.24 -0.10 0.00", "Au -0.10 -4.24 0.00"], "highest_saddle": ["Sn 0.00 0.00 0.00", "Au 1.07 2.18 -1.07", "Au -2.09 -1.96 -0.02", "Au 0.02 -1.96 2.09", "Au 0.00 -1.98 -2.11", "Au 2.11 -1.98 0.00", "Au -2.05 0.17 2.05", "Au -2.03 0.14 -2.08", "Au 2.08 0.14 2.03", "Au 0.08 2.22 1.97", "Au -1.97 2.22 -0.08", "Au 2.16 -0.03 -2.16", "Au 0.01 -4.01 -0.01", "Au 0.02 0.14 -4.11", "Au 4.11 0.14 -0.02", "Au -4.11 0.16 -0.02", "Au 0.02 0.16 4.11", "Au -0.02 4.40 0.02"]}, "warnings_in_any_run_including_those_set_aside": {"cutoff_below_recommended": "The cutoff of 420 eV is below the recommended 500 eV."}, "run_times": ["a stretch of the search, which is many r²SCAN relaxations and elastic bands, in our DFT code (107 atoms): 5,239 s on 32 vCPUs (AMD EPYC).", "r²SCAN single point, at the higher cutoff and on the finer mesh, in our DFT code, 5 runs (107 atoms): 388 to 549 s each on 16 vCPUs (AMD EPYC).", "r²SCAN relaxation and single point of a cell without the pair, in our DFT code, 3 runs (107 to 108 atoms): 552 to 667 s each on 16 vCPUs (AMD EPYC)."]}